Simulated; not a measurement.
{"material": "amorphous Nb₆₃Si₂₄La₁₃ oxide", "nominal_atomic_percent": {"La": 4.0, "Nb": 19.38, "O": 69.23, "Si": 7.38}, "how_its_cells_were_made": "The learned potential PET-MAD-S 1.6 cooled 6 melts of about 102 atoms (starting temperature 3000 to 3900 K) at 66 to 85 K/ps, with its pressure corrected to DFT's, to 45% of their starting temperature, and then to 300 K in a few ps. VASP, in r²SCAN+rVV10 without spin, then relaxed each glass's atoms and volume at 0 K. Springs kept the hot anions from pairing. So fast a quench leaves more disorder than a real glass has, and the composition may really crystallise or unmix.", "cell": "Number 1 of 6. One cell's values scatter about the glass's.", "atoms_in_the_cell": {"La": 4, "Nb": 20, "O": 70, "Si": 7}, "structure": {"method": "A learned potential's quench, last relaxed in r²SCAN+rVV10 by our DFT code.", "cubic_cell_side_angstrom": 11.582, "positions_angstrom": {"La": [[0.39, 2.28, 10.96], [2.43, 5.35, 7.97], [9.44, 6.89, 9.43], [6.34, 4.55, 10.2]], "Nb": [[4.24, 1.02, 10.81], [7.56, 10.82, 4.59], [10.92, 7.11, 2.74], [10.37, 3.7, 7.53], [11.16, 6.51, 6.54], [10.14, 10.42, 2.74], [4.54, 10.77, 5.1], [5.45, 9.9, 0.4], [0.52, 0.69, 6.81], [5.86, 5.66, 1.89], [10.05, 9.66, 6.38], [5.86, 4.0, 5.14], [3.52, 2.4, 6.49], [1.6, 10.25, 2.92], [1.08, 6.08, 0.17], [0.2, 9.54, 11.38], [7.41, 1.74, 6.61], [2.86, 8.04, 10.18], [2.09, 8.55, 6.63], [9.24, 4.77, 0.51]], "O": [[0.17, 8.64, 6.26], [11.48, 8.13, 0.95], [7.38, 4.57, 1.05], [1.82, 10.47, 7.47], [4.54, 8.9, 10.66], [10.16, 3.23, 0.67], [0.82, 6.09, 2.09], [1.72, 1.74, 5.9], [8.46, 7.11, 0.02], [3.26, 9.21, 5.43], [2.37, 8.47, 3.03], [7.76, 9.69, 6.31], [2.74, 7.49, 0.64], [6.97, 7.14, 2.19], [7.23, 9.36, 0.79], [4.25, 6.51, 2.67], [1.48, 4.34, 11.56], [4.58, 11.52, 0.84], [8.58, 0.51, 5.81], [9.39, 9.75, 4.6], [9.61, 5.47, 7.25], [3.84, 3.84, 5.33], [6.43, 5.48, 6.08], [8.4, 11.31, 2.96], [8.57, 11.35, 9.91], [10.35, 10.4, 0.93], [10.92, 6.72, 4.56], [5.96, 7.76, 7.05], [8.48, 2.92, 7.59], [6.18, 0.52, 5.07], [10.78, 1.97, 6.78], [7.0, 9.58, 8.75], [0.22, 4.59, 6.54], [1.84, 6.77, 6.13], [11.54, 9.1, 3.3], [6.02, 11.25, 10.48], [11.19, 3.61, 9.12], [10.26, 10.84, 7.95], [6.86, 0.61, 8.1], [11.43, 10.99, 5.67], [9.7, 5.85, 2.16], [10.27, 9.22, 10.02], [6.0, 9.85, 4.12], [3.0, 8.07, 8.26], [2.99, 3.06, 8.07], [5.13, 5.66, 0.24], [1.57, 10.34, 1.08], [0.95, 7.88, 10.46], [0.26, 6.71, 8.23], [8.71, 4.68, 10.29], [5.26, 2.48, 10.53], [3.67, 0.14, 9.17], [5.72, 4.32, 3.3], [11.18, 11.49, 10.46], [4.82, 5.51, 8.17], [7.26, 6.16, 8.65], [2.68, 6.18, 10.13], [0.07, 11.53, 3.02], [9.25, 8.45, 2.32], [7.41, 3.0, 5.05], [1.89, 10.03, 10.07], [10.87, 5.84, 11.23], [5.56, 2.63, 6.68], [3.12, 11.09, 3.71], [3.87, 0.56, 6.17], [9.65, 7.97, 7.1], [1.17, 0.88, 8.71], [4.6, 8.92, 1.74], [5.22, 10.13, 6.8], [2.59, 1.59, 11.29]], "Si": [[7.09, 11.13, 9.29], [6.48, 9.25, 7.23], [3.47, 7.78, 2.08], [6.11, 6.24, 7.53], [10.03, 10.78, 9.58], [2.17, 11.16, 8.92], [8.05, 8.0, 1.29]]}}, "density": {"method": "The volume that VASP's r²SCAN+rVV10 gave after the learned potential's quench.", "known_error": "It was 4% from the measured density (root mean square) in 45 oxide glasses and dense films.", "g_per_cm3": 3.99}, "thermal_conductivity": {"method": "Calculated by the harmonic theory of Allen and Feldman, in r²SCAN+rVV10 without spin, by our plane-wave PAW DFT code. That relaxed the cell's atoms again at its volume, to 0.003 eV/Å, and found its force constants by perturbation theory, at 500 eV and Γ. They were interpolated to 4×4×4 wavevectors, with the long-ranged forces of the Born charges. A mode's diffusivity sums its couplings to the others by the heat flux, and we gave that sum's delta function a Gaussian's standard deviation of 1.2 meV, which is four spacings of the lower half of the modes. The modes have Bose–Einstein statistics, and the structure is frozen at every temperature. Anharmonicity, the long free paths of sound waves, any electrons' heat and a film's interfaces are left out.", "known_error": "It usually reads low, and it failed its check on films. For about 55 bulk oxide glasses at room temperature, it gave a median 0.8 of the measured value, and 0.65 to 1.1 for eight in ten. About a quarter of those were measured as diffusivities, which we multiplied by our own heat capacities. For 19 oxide and nitride films the median was 0.8 too, but that range was 0.5 to 1.6, and it predicted the changes between one laboratory's films no better than assuming none. In–Zn and In–Ga–Zn oxides read 0.45 to 0.75, and no oxide of Hf or Zr could be checked. Other temperatures are nearly unchecked, and the cold values can be much lower still, as Si₃N₄'s was at 100 K.", "at_300_k_w_per_m_k": 0.601, "along_x_y_and_z_at_300_k_w_per_m_k": [0.69, 0.572, 0.541], "by_temperature_w_per_m_k": {"100 K": 0.311, "150 K": 0.418, "200 K": 0.497, "250 K": 0.556, "300 K": 0.601, "400 K": 0.661, "500 K": 0.696, "600 K": 0.719}}, "dielectric_response": {"method": "Perturbation theory in r²SCAN+rVV10 by our DFT code, on a shifted 2×2×2 mesh, with the ions' part from the harmonic modes at Γ. One soft mode can dominate that part in a cell.", "known_error": "These weren't themselves checked against measurements. In 356 oxide cells both constants were a median 2% above those of a method in VASP, whose static constant erred by about 25% against measured oxides. That one was 1.6 to 1.8 times too high for five of nine films with much La or Zr, and only 0.4 to 0.6 of the four highest measured constants, those of Nb₂O₅, SrTa₂O₆, LaLuO₃ and a bismuth borate.", "electronic_dielectric_constant": 3.7, "static_dielectric_constant": 14.1, "mean_born_charges_e": {"La": 4.37, "Nb": 5.6, "O": -2.21, "Si": 3.65}}, "run_times": ["r²SCAN+rVV10 relaxation, perturbation theory with a field and Allen–Feldman sums in our DFT code (101 atoms): 570 s on 16 vCPUs (AMD EPYC)."]}